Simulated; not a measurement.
{"formula": "YbIr2", "space_group": "Fd-3m", "property": "Bader charges", "method": {"name": "r²SCAN, with Bader's analysis of the density", "program": "our DFT code", "known_error": "In our tests on over 100 crystals, our DFT code's and VASP's mean charges of an element differed by 0.01 e in the median, and by about 0.3 e at most, in perchlorates, where our DFT code's match a calculation with all the electrons."}, "notes": ["A Bader charge is not an oxidation state: in a salt it's usually smaller, and in an alloy it also counts how the atoms share the space.", "Our own script averages the atoms' charges, and gives any maximum of the density on a bond between two like atoms of a non-metal or metalloid to those atoms.", "Electrons between the atoms, as in an electride, count as an atom's unless the density has a maximum there.", "The values leave out spin–orbit coupling.", "The remaining notes are on the crystal's structure and ground state.", "r²SCAN binds trivalent Yb too weakly, by about 0.6 eV for each Yb atom beyond its usual error, and divalent YbCl₂ by 0.4, in our tests against measurement. It also puts Yb's filled 4f levels too high, which narrows the gap of a compound of divalent Yb or closes it."], "caution": "The crystal's structure or ground state is in some doubt; see the notes after the results.", "structure": {"origin_choice": 2, "cell": {"a": 7.498}, "sites": [["Yb", "8a", 0.125, 0.125, 0.125], ["Ir", "16d", 0.5, 0.5, 0.5]], "relaxed_in": "r²SCAN", "starting_structure": "a measured one from the Crystallography Open Database"}, "values": {"mean_charges_e": {"Yb": 1.51, "Ir": -0.76}, "mean_basin_volumes_Å3": {"Yb": 14.1, "Ir": 19.3}}, "ground_state": {"method": "r²SCAN", "program": "our DFT code", "energy_above_hull_meV_per_atom": 0, "magnetic_order": "antiferromagnetic"}, "notes_on_the_results": {"notes": ["The remaining notes are on the crystal's structure and ground state.", "DFT often gives a metal weak moments that the real one lacks, so this one's may not be real.", "Spin–orbit coupling takes the ground state's density of states at the Fermi level from 1.95 to 2.89 per eV per atom. So large a change may come from a sharp peak, and is then unreliable.", "Spin–orbit coupling takes the ground state's largest spin moment from 0.43 to 0.23 μB."]}, "run_times": {"this_property": ["Our DFT code, r²SCAN single point with Bader charges (12 atoms, 512 k-points, spin-polarised): 6.4 min on 16 vCPUs (Intel Xeon)."]}}